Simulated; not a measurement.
{"formula": "Zr3O", "space_group": "R-3c", "property": "barrier to an atom's migration", "of": {"atom": "O", "mechanism": "interstitial", "path": "the easiest"}, "method": {"name": "r²SCAN in a supercell, on paths from nudged elastic bands in the learned potential PET-MAD", "program": "The DFT code, with UPET 0.3.1 and ASE 3.30 for the paths"}, "notes": ["The barrier is the least energy, above the lowest form of one isolated interstitial, at which the hops that were found join into an endless path. The energy to make the interstitial, its binding to other defects, and zero-point motion are left out.", "The supercell has 64 atoms and repeats every 11.3 Å, with the crystal's lattice held. The interstitial is neutral, since the crystal is a metal.", "The potential's own values, the hops' lengths and the size corrections come from structures that the learned potential PET-MAD relaxed and DFT didn't. The potential was trained on r²SCAN.", "Each energy has its own size correction, for the strain between the defect and its periodic copies, which the potential finds in a cell of 256 atoms.", "The atoms may move in turn, so at the saddle the one that moves farthest needn't be in the bottleneck.", "The limiting hop is that of DFT's path, and needn't be the one that sets the potential's own barrier.", "Fixed settings of the search for hops, unless a run says otherwise: BFGS relaxes the defect's forms to 0.015 eV/Å or for 150 steps, whichever comes first. A band starts with 5 to 9 images between its ends, and has springs of 1 eV/Å² and the improved tangent. FIRE moves it to 0.3 eV/Å or for 25 steps, and then, with its top image climbing and looser limits for the others, to 0.04 eV/Å or for 80 steps. A band that passes a resting place is split there. A top image that hasn't settled is then moved on its own, by BFGS. A hop is given up if its ends relax to other places, if over 0.12 eV/Å is left on its top image, or if an atom jumps over 2.2 Å between images. In a larger cell BFGS relaxes each form and saddle to 0.01 eV/Å or for 110 steps, with a saddle kept from moving along its band. Any band still running 120 minutes into the search is stopped, and so is any relaxation at 180 minutes.", "Fixed settings of DFT's correction of a hop: it takes up to 10 quasi-Newton steps, which start from the potential's force constants and move no atom over 0.2 Å. They end once the next is predicted to change the energy by under 0.02 eV, or 0.06 after the last that is allowed, and that change is added. A saddle whose first forces reach 0.15 eV/Å (rms) is also tested by a step off it."], "caution": "Some of these results are doubtful; see the notes after them.", "values": {"barrier_eV": 1.75, "path_crosses_the_crystal": "in the ab plane", "hops_calculated_in_DFT": [{"between": "two like interstitial sites", "atoms_move_by_Å": [3.26, 3.26], "saddle_above_the_lowest_form_eV": 1.75}, {"between": "two like interstitial sites", "length_Å": 3.26, "saddle_above_the_lowest_form_eV": 2.13}, {"between": "two like interstitial sites", "length_Å": 4.29, "direction": "along ⟨−2 2 1⟩", "saddle_above_the_lowest_form_eV": 2.13}, {"between": "two like interstitial sites", "length_Å": 4.17, "direction": "along ⟨2 −2 1⟩", "saddle_above_the_lowest_form_eV": 2.13}], "neighbours_of_the_atom_that_moves_farthest": {"at_the_limiting_saddle": "4 Zr at 2.04 to 2.17 Å and 2 O at 2.64 to 2.98 Å", "nearest_other_atom_there": "Zr at 3.18 Å", "nearest_Zr_there_had_they_not_moved": "1.81 to 2.14 Å"}, "size_correction_in_the_barrier_eV": -0.03, "by_the_learned_potential_alone": {"barrier_eV": 1.93, "energies_along_the_limiting_hop_without_size_correction_eV": [0.0, 0.8, 1.75, 1.04, 0.86, 1.11, 2.07, 1.62, 1.42, 1.63, 2.05, 1.26, 0.86, 1.05, 1.77, 0.82, 0.02], "limiting_hop_bows_by_Å": 1.5}}, "structure": {"cell": {"a": 5.656, "c": 15.581}, "sites": [["Zr", "18e", 0.3419, 0, 0.25], ["O", "6b", 0, 0, 0]], "relaxed_in": "r²SCAN", "starting_structure": "a measured one from the Crystallography Open Database"}, "ground_state": {"method": "r²SCAN", "program": "dft", "energy_above_hull_meV_per_atom": 0, "magnetic_order": "none"}, "notes_on_the_results": {"notes": ["As the potential relaxes it, without DFT, the interstitial is at (0.00, 0.00, 0.33), with 6 Zr at 2.26 to 2.33 Å and 1 O at 2.76 Å.", "In the potential, and before any correction for the cell's size, the limiting hop has a resting place on the way, 1.20 eV below the saddle.", "On the potential's interstitial and saddle, r²SCAN found forces of 0.13 eV/Å (rms). Relaxing them in r²SCAN moved atoms by up to 0.08 Å. That took 1 step for the interstitial and 1 step for the saddle.", "The limiting hop has another hump, at 1.77 eV in the potential, which DFT didn't calculate, so the barrier may be higher.", "Joining hops into one network in all three directions takes 2.13 eV, by a calculation that rests partly on structures which only the potential relaxed.", "In the supercell the potential has 1.94 eV for the saddle that limits its own easiest path, and on the same structures, with no atom moved, a second potential, PET-OMat, has 1.85 eV.", "The search follows a limited number of forms and hops, and can miss a lower path. Of 9 candidate hops, 8 were followed to a saddle."]}, "run_times": {"this_property": ["The learned potential PET-MAD, relaxations and nudged elastic bands for an interstitial's hops (65 atoms, at least 8 paths, minima and saddles relaxed again with 257 atoms): 15 min on 16 vCPUs (AMD EPYC).", "The learned potential PET-MAD, finite-difference Hessian to precondition DFT's steps, 5 runs (65 atoms): 55 to 63 s each on 4 vCPUs (AMD EPYC), summing to 4.9 min.", "r²SCAN single point, 11 runs (65 atoms, 4×4×4 k-mesh): 3.0 to 12 min each on 16 vCPUs, summing to 56 min.", "Together these used 19 vCPU-hours."]}}